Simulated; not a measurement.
{"formula": "La3InO6", "space_group": "Cmc2_1", "property": "large polarons", "method": {"name": "r²SCAN, by Fröhlich's model and Feynman's solution of it, from the band masses, the Born charges and the vibrations at Γ", "program": "dft", "known_error": "In our tests on six simple semiconductors and halides, the electrons' coupling lay within 20% of the value that follows from measurements in five (listed by Devreese, arXiv:cond-mat/0004497) and was half of it in CuCl (whose measured phonon we took from memory), and holes, edges of d or f bands and compounds of Pb, Bi or Po weren't tested."}, "notes": ["Spin–orbit coupling is left out. Where an edge is made of the levels of In, other than s levels, it can change that carrier's mass severalfold, and the other values change with the mass.", "Masses are in electron masses, at the polar phonons' energy from each band edge, and α is the Fröhlich coupling. The model leaves out short-range forces, which can trap a carrier whatever its α.", "Here k is in the reciprocal vectors of the cell that is given.", "The remaining notes are on the crystal's structure and ground state.", "The gap in r²SCAN is typically 20 to 30% too narrow, by our tests."], "structure": {"cell": {"a": 9.466, "b": 11.902, "c": 5.842}, "sites": [["La", "4a", 0, 0.1034, 0], ["La", "8b", 0.1958, 0.3934, 0.0432], ["In", "4a", 0, 0.314, 0.5678], ["O", "4a", 0, 0.2823, 0.2256], ["O", "4a", 0, 0.4681, 0.734], ["O", "8b", 0.1594, 0.0135, 0.2732], ["O", "8b", 0.1595, 0.2365, 0.7569]], "relaxed_in": "r²SCAN", "starting_structure": "a calculated one from the Alexandria database"}, "values": {"electron_frohlich_coupling": 2.1, "electron_polaron_binding_meV": 130, "electron_polaron_mass_m_e": 0.9, "hole_frohlich_coupling": null, "hole_polaron_binding_meV": null, "hole_polaron_mass_m_e": null, "mean_longitudinal_polar_phonon_meV": 60}, "ground_state": {"method": "r²SCAN", "program": "dft", "energy_above_hull_meV_per_atom": 29, "magnetic_order": "none"}, "notes_on_the_results": {"notes": ["ε∞ is 4.21 and ε₀ is 17.7, and 1/ε∞ − 1/ε₀, as a mean over directions, is 0.181. The longitudinal polar modes that screen most lie between 52 and 74 meV.", "Electrons, at Γ: the conductivity mass is 0.60, and α uses ⟨√m⟩² = 0.58. Summed over the polar modes, α is 2.10, and with a mean phonon of 60 meV the length √(ħ/2mω) is 10.5 Å. The polaron is bound by 130 meV, and its mass is 0.90.", "Holes, at the zone-boundary point k = (0.5, 0.5, 0): the conductivity mass is 4.7, and α uses ⟨√m⟩² = 6.0. Summed over the polar modes, α is 6.80, and with a mean phonon of 60 meV the length √(ħ/2mω) is 3.3 Å. The polaron is bound by 469 meV, and its mass is 100. With the band's anisotropy, the coupling adds to the polaron's mass, to first order, as α = 9.20 would in a round band. By direction and band, the masses run from about 2.1 to 59 or more, so one mass stands for them only roughly. The polaron's binding and mass are unsure, since so strongly coupled a carrier may well trap itself and hop, which a large polaron's model doesn't describe. Another valley at a point near k = (0, 0.87, 0.46), 0.08 eV further from the gap, is left out. None of these numbers for the holes counts as a value, since in some directions their band turns back short of the energy at which its mass is fitted, so that the fitted masses jump from one direction to the next.", "Each band within 0.12 eV of an edge is calculated out to 0.4 Å⁻¹ from it, and interpolated smoothly between the calculated directions. The conductivity mass is from the carriers' mean squared speed in those bands, by Boltzmann's weights. Their kT is set to two fifths of the phonons' energy, so that a parabolic band's current would be carried at that energy.", "For the coupling and the range of masses, a band is taken as a parabola in each direction, which understates α and the polaron's mass where it flattens further out. Where it doesn't reach the phonons' energy, the parabola is fitted where it comes nearest to that, and is rough. In the coupling, a split-off band counts by its Boltzmann factor at 300 K, or is left out if it's over 0.04 eV away and flat in some direction. A polaron's mass is the conductivity mass times the factor that Feynman's whole solution gives for the ellipsoid that best fits its band."]}, "run_times": {"this_property": ["r²SCAN DFPT Γ-point phonons, permittivity and Born charges with their ground state (20 atoms, 32 k-points, further k-points of its own for the field's response): 1.7 min on 16 vCPUs (AMD EPYC).", "r²SCAN single point with band energies, 4 runs (20 atoms, 32 k-points): from 14 s (bands at 32 k-points) to 26 s (bands at 91 k-points) on 16 vCPUs (AMD EPYC), summing to 77 s.", "r²SCAN single point with band energies (20 atoms, 32 k-points, bands at 14 k-points): 28 s on 4 vCPUs (AMD EPYC).", "Together these used 49 vCPU-minutes."]}}